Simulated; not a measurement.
{"formula": "La7OsCl12", "space_group": "R-3", "property": "orbital make-up of the electronic states", "method": {"name": "r²SCAN+rVV10, with Löwdin's projections of the states", "program": "our DFT code", "known_error": "In our tests on 61 crystals, our DFT code and VASP agreed within 0.05 eV on a centre and 1 point on a share nine times in ten, but another choice of orbitals often changes a share by 10 to 60% of itself, and typically moves a centre by 0.1 eV, or by 0.3 for an early metal's d and 0.7 for a metal's p."}, "notes": ["Our DFT code projects the states on free atoms' orbitals, made orthogonal by Löwdin's method, and our own script averages over energy, so counts and shares are approximate.", "A shell's centre is the mean energy of the middle 80% of its filled states, over all its element's atoms, and its marks are the means around their 10% and 90% points. Its count includes its share of the bonds, so a formally empty shell has one too.", "Energies are from the valence-band top, and states are counted down to −12 eV, or −17 for La 5d and Cl 3p. A shell may have gaps between its marks, so its centre is a mean and needn't be a level. Weight in a distant band can pull a mark far out, and the centre too.", "The shares of the highest filled and the lowest empty state are means over any states that are degenerate with them. Those within 0.3 eV can differ, since a flatter band nearby can outweigh that state.", "The rest of the states lies in shells that aren't named, such as most elements' outer s, or in no orbital, as between the atoms. Most metals' empty p shells aren't projected on, so their neighbours' counts and shares take in part of that weight.", "The d shell of La is wide enough to take in part of the neighbours' states, so its weight in the filled states can be too high.", "The f shell of La is empty in the free atom, so its count is mixed in from other states, and its weight in the filled states depends much on the projection.", "r²SCAN puts the empty f levels of La too low, so their share of the lowest empty states can be too high.", "These states are calculated without spin–orbit coupling, which would split Os 5d.", "The remaining notes are on the crystal's structure and ground state.", "The ground state's band edges weren't searched for again with spin–orbit coupling, so its gap with that may be too wide. The ground state's two gaps alone don't show whether spin–orbit coupling has inverted the bands.", "r²SCAN+rVV10 can choose the wrong magnetic order, or give one to a crystal that really has none."], "caution": "The crystal's structure or ground state is in some doubt; see the notes after the results.", "values": {"filled_shells": {"La 5d": {"electrons_per_atom": 1.7, "centre_eV": -3.6, "lower_mark_eV": -6.4, "upper_mark_eV": -0.4}, "La 4f": {"electrons_per_atom": 0.2, "centre_eV": -3.24, "lower_mark_eV": -5.9, "upper_mark_eV": -0.3}, "Os 5d": {"electrons_per_atom": 6.8, "centre_eV": -2.56, "lower_mark_eV": -3.1, "upper_mark_eV": -2.2}, "Cl 3p": {"electrons_per_atom": 5.4, "centre_eV": -5.79, "lower_mark_eV": -6.5, "upper_mark_eV": -5.2}}, "shares_within_0.3_eV_of_the_valence_band_top_percent": {"La 5d": 72, "La 4f": 10, "Cl 3p": 7, "Os 5d": 2, "the rest": 9}, "shares_within_0.3_eV_of_the_conduction_band_bottom_percent": {"La 5d": 74, "La 4f": 12, "Cl 3p": 5, "Os 5d": 1, "the rest": 9}, "shares_of_the_highest_filled_state_percent": {"La 5d": 71, "La 4f": 11, "Cl 3p": 7, "the rest": 11}, "shares_of_the_lowest_empty_state_percent": {"La 5d": 79, "La 4f": 5, "Cl 3p": 3, "the rest": 13}}, "structure": {"cell": {"a": 14.954, "c": 9.96}, "sites": [["La", "3a", 0, 0, 0], ["La", "18f", 0.0333, 0.1662, 0.3351], ["Os", "3b", 0, 0, 0.5], ["Cl", "18f", 0.0266, 0.5727, 0.1625], ["Cl", "18f", 0.0392, 0.1797, 0.8479]], "relaxed_in": "r²SCAN+rVV10", "starting_structure": "a calculated one from the Alexandria database"}, "ground_state": {"method": "r²SCAN+rVV10", "program": "our DFT code", "energy_above_hull_meV_per_atom": 82, "magnetic_order": "antiferromagnetic", "kind_of_order_is_decided_in_this_method": false}, "notes_on_the_results": {"notes": ["The remaining notes are on the crystal's structure and ground state.", "The magnetic order is undecided, since the lowest states are too close to rank with confidence.", "In its magnetic order, a distortion shifts atoms by up to 0.01 Å, which is averaged out in the structure that is given.", "In r²SCAN+rVV10, a gap as narrow as this crystal's is often half the real one, or less."]}, "run_times": {"this_property": ["Our DFT code, r²SCAN+rVV10 single point with density of states (40 atoms, 48 k-points, 168-point k-mesh for the density of states, spin-polarised): 24 min on 16 vCPUs (Intel Xeon)."]}}